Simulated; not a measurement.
{"formula": "Ca3AsN", "space_group": "Pnma", "property": "point defect", "of": {"defect": "Ca vacancy", "site": ["Ca", "8d", 0.2186, 0.0204, 0.7186]}, "method": {"name": "HSE06 supercell at one k-point, with the atoms held where r²SCAN left them after a search in PBEsol, and corrected for its size", "program": "VASP 6.6.1, with our DFT code for the band gap and the permittivities, and pydefect 0.10.1 for the correction", "known_error": "This sort of defect wasn't checked systematically, but donors' levels deeper than 0.1 eV were 0.3 eV from measured ones on average, and anion vacancies' 0.5 eV; it binds localised holes less deeply than our study in r²SCAN, by up to 2 eV in the widest gaps."}, "notes": ["The remaining notes are on the crystal's structure and ground state.", "The gap in r²SCAN is typically 20 to 30% too narrow, by our tests."], "caution": "Some of these results are doubtful; see the notes after them.", "structure": {"cell": {"a": 6.699, "b": 9.502, "c": 6.701}, "sites": [["Ca", "4c", 0.0062, 0.25, 0.0396], ["Ca", "8d", 0.2186, 0.0204, 0.7186], ["As", "4c", 0.4834, 0.25, -0.0019], ["N", "4a", 0, 0, 0]], "relaxed_in": "r²SCAN", "starting_structure": "a measured one from the Crystallography Open Database"}, "values": {"host_band_gap_eV": 1.7, "stable_charges": [0, -1, -2], "further_charges_may_be_stable": true, "transition_levels": [{"charges": "0/-1", "above_valence_band_eV": null, "below_conduction_band_eV": null}, {"charges": "-1/-2", "above_valence_band_eV": 0.12, "below_conduction_band_eV": 1.58}]}, "ground_state": {"method": "r²SCAN", "program": "our DFT code", "energy_above_hull_meV_per_atom": 0, "magnetic_order": "none"}, "notes_on_the_results": {"notes": ["Charges from +4 to −2 were calculated, in a supercell of 60 atoms whose images lie 9.5 Å apart. There, at one mean-value k-point, away from Γ, VASP relaxed 37 defect structures with PBEsol, and then, with r²SCAN, the best at each charge that the defect held. A relaxation stops, often at its first step in the second functional, once it is predicted to gain under 4 meV more in the first or 8 meV in the second, and that gain is counted. One that runs out of steps may have up to 50 meV left. The size correction (after Kumagai and Oba) uses a static permittivity of 23 to 26 by axis. Of two sites it is on the one that is lowest at a charge of −2, by 0.21 eV in PBEsol. Its other charges were started only there, and on another site its levels may differ.", "VASP then ran HSE06 on two of the defect's structures and on the perfect cell, with the atoms held. Those are the states that were stable in r²SCAN or might become so, and the hybrid hasn't tested any other charge. The valence-band top is the perfect cell's highest level, moved by r²SCAN's step from its k-point to the true top, and the gap of 1.7 eV is HSE06's by our DFT code.", "As the Fermi level rises through the gap, the defect's charge goes from 0 to −1, then −2. (0/−1) isn't settled: at a charge of 0, a further hole may well be held like the one before it, but this method can't show by how much. (−1/−2) lies 0.12 eV above the valence-band top and 1.58 eV below the conduction-band bottom. It isn't known whether the defect can turn positive.", "Counting from the valence-band top, the study from r²SCAN's energies, in the same gap, has (0/−1) not settled; (−1/−2) at 0.18 eV. That study's energy at a charge of −1 isn't plain r²SCAN's, whose self-interaction tends to spread a carrier. The trapped hole's energy is taken from its orbital, as calculated in the same structure without that carrier.", "At a charge of −2, its 2 nearest N (at first 2.40 Å away) move about 0.1 Å outwards. At a charge of −1, with one unpaired electron and 79% of the atoms' spin on two N, its 2 nearest N (at first 2.40 Å away) move about 0.15 Å outwards.", "At a charge of 0 at least one starting structure didn't settle, or rearranged the whole cell, and is left out. At a charge of 0 or above, the vacancy's holes can bond the anions around it in many ways. So further starting structures brought those anions together, or moved one towards the empty site. The most promising new structures, if any, were also relaxed in r²SCAN, and count where it finds them clearly lower. A still lower one isn't ruled out."]}, "run_times": {"this_property": ["Our DFT code, r²SCAN single point (20 atoms, 24 k-points): 12 s on 4 vCPUs (Intel Xeon).", "Our DFT code, HSE06 single point (20 atoms, 32 k-points): 69 s on 32 vCPUs (Intel Xeon).", "Our DFT code, r²SCAN single point with band energies (20 atoms, 54 k-points, bands at 4 k-points): 23 s on 4 vCPUs (Intel Xeon).", "Our DFT code, r²SCAN DFPT Γ-point phonons, permittivity and Born charges with their ground state (20 atoms, 72 k-points, further k-points of its own for the field's response): 3.4 min on 16 vCPUs (AMD EPYC).", "pydefect, finite-size charge corrections, 37 runs: 2 to 4 s each on 4 vCPUs, summing to 88 s.", "Its runs, timed or not, include those on the perfect crystal, and the semilocal search for the defect's structures."]}}